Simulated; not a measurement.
{"property": "capture of carriers at a defect's level", "host": "germanium", "formula": "Ge", "space_group": "Fd-3m", "defect": "As on a site of Ge next to a vacancy of Ge", "symbol": "As_Ge–v_Ge", "level": "(0/-1)", "series": ["Capture at the levels of As_Ge–v_Ge in germanium", "Capture at the (0/-1) level of As_Ge in germanium, alone and with a neighbouring defect", "Capture at the (0/-1) level of v_Ge in germanium, alone and with a neighbouring defect"], "method": "Every value is calculated by DFT, and not measured, in our plane-wave PAW DFT code. Each is under its method's name: the screened hybrid HSE06; DD-r²SCAN, which is r²SCAN with a share of 1/ε∞ = 0.065 of unscreened exact exchange; the middle-range hybrid HISS; or plain r²SCAN, whose gap is too narrow. The cell has 216 sites, on the measured lattice (at 298 K, doi:10.1107/S0021889875010965), with a shifted 2×2×2 k-mesh and smooth cutoffs centred on 360 eV (HSE06 and HISS) and 390 eV (DD-r²SCAN and r²SCAN). The defect's runs and the band edges take large frozen cores for Ge. Each charge's start came from a search of many sites, shapes and spins in r²SCAN and HSE06, on an earlier build. HSE06 relaxed those starts. To find two states that a downhill path joins, one charge's structure is then given the other charge and relaxed. Each method relaxed both states at those spins, and followed each along the line through the minima, with closed shells kept unpolarised. Lower electronic states were searched for at both minima's structures, and not at the other points. The points take a looser SCF tolerance than the default, which moved a test's energy by under 0.2 meV. Where the carrier leaves its orbital on the defect, the difference of the two curves is extended as a straight line. Levels have Kumagai and Oba's correction (Phys. Rev. B 89, 195205), and count from that method's own band edges. Cross-sections follow Alkauskas, Yan and Van de Walle (Phys. Rev. B 90, 075202), on each method's anharmonic curves. All take HSE06's electron–phonon coupling with the bands within 26 meV of the edge, uncorrected for the cell's charge, and a point charge's Sommerfeld factor at HSE06's harmonic mean mass. That analysis is by our own code. There is no spin–orbit coupling, dispersion term, vibrational entropy or narrowing of the gap by vibrations.", "lab_check": {"result": "This kind missed most of the marks that were set before it was compared with measurements. Only its levels passed. The figures are HSE06's, mostly for Si, Ge and GaN, and no gate oxide or silicon nitride was checked.", "levels": "Passed in HSE06 and DD-r²SCAN, and missed in the other two. 55 of 57 were found, and missed by 0.13 eV on average (10% of the gap), and by up to 0.67. DD-r²SCAN's missed by 0.13, HISS's by 0.18 and r²SCAN's by 0.28. Differences within a host missed by 0.14 eV, which is 90% of their mean size, though those over 0.2 eV had the right sign in 93% of pairs. The only three in oxides (Ga₂O₃ and ZnO) were all about 0.4 eV too shallow (34 to 71% of their depth). HSE06's gaps of GaN and AlN are 8% too narrow, and the other hybrids' 5 to 16% too wide. Oxides' gaps may be further off.", "relaxation_energies": "Missed. 20 were too large by 0.17 eV on average (53% of the measured mean), as an offset and not a factor, and the other hybrids' were larger still. In GaN about 0.07 eV of that comes from how the measured ones are defined. Changes within a host were good to 28%, and those over 0.1 eV had the right sign in 96% of pairs. Ten phonon energies were 37% too low, largely as they leave out the ions beyond the cell.", "light": "Missed. All 16 energies were too low, by 0.45 eV on average (17%; DD-r²SCAN's missed by 12% and HISS's by 11%) and by up to 1.3 in ZnO, though changes over 0.2 eV within a host all had the right sign. Ten widths in GaN were within 11% on average, but their order was unreliable.", "cross_sections": "Missed badly. 30 of 44 got a value. The 16 that release under three times their relaxation energy were off by a median factor of 10, and by up to 10⁵. The other 14 were off by a median factor of about 6,000, and by up to 10¹⁰ or more, nearly all too low, as were all 7 at attractive centres.", "barriers": "Missed. The cross-sections' own had a value for only 11, which missed by 0.02 eV on average, or as much as their size. Of the 16 classical barriers on the curves, 8 were under 0.1 eV, and the rest were 0.12 to 2.3 eV. So a high barrier or a small cross-section here doesn't show that the real capture is slow."}, "known_error": "A random sample, of 69 levels of 25 defects, was repeated in HSE06 in a cell about twice as large, at one k-point. In gaps over 2 eV the levels moved by 0.3% of the gap on average, the relaxation energies by 1.5% of their mean and the barriers by 5% of theirs. In narrower gaps those were 1.3%, 7% and 27%, the last mostly in a few cases. Cross-sections typically moved under twofold, but at worst by over 10⁵ (in Ge). By the later, fuller set of those repeats, about one in nine distances between the minima, and one in seven Huang–Rhys factors, moved by 10% or more. Searching 26 crossings in all coordinates changed their barriers by about 20% of their mean, and lowered 5 by over 0.1 eV. In a small cell, VASP's HSE06 repeated 172 sums of the two relaxation energies to 0.3% of their mean in the wider gaps, and to 0.5% in the narrower. In one more it ended in another electronic state, and was 55% higher. A barrier that rests on an extended curve is rough. Searching 61 defects again, with three times the random moves, found a lower state at 7 of their 183 stable charges (4%).", "definitions": "Q is the mass-weighted distance along the straight line from the higher charge's minimum (x = 0) to the lower's (x = 1). A charge's relaxation energy is its energy at the other's structure above its own minimum. Its phonon energy is from the cell's curvature along Q about that minimum, and its Huang–Rhys factor counts the phonons in its relaxation. A barrier on the curves is the least classical energy at which the two states meet, with the carrier at its band's edge. Tunnelling or a crossing off the line can make a real activation energy far lower, and a repulsive centre's field adds to it. Marcus's is (released − λ)²/4λ, for the mean relaxation energy λ, where the two are within twofold. A capture is inverted if it releases more than the final charge's relaxation energy. Light's energies are vertical ones, between the level and that band's edge. They're given where they lie in the gap and both charges keep the carrier on the defect, and don't show that it glows. A width is at half height, for a Gaussian. It takes one vibration along the line for all those in the cell, and so is narrower than they would give wherever soft and stiff ones both take part. A cross-section is for direct capture by many phonons alone, into one final structure, and is the coefficient over √(3kT/m), with the density-of-states mass. It leaves out capture through excited or hydrogen-like states, other vibrations, Auger capture and light, so a real one can be far larger. The carrier is taken to be in its band, though many oxides trap holes by themselves. A host's atom between the sites, with an empty site beside it, has sometimes just swung aside by about 1 Å, with its bonds whole. A small v is a vacancy.", "notes_with_values_in_HSE06_unless_they_name_another_method": ["Some of these results are doubtful; see the notes after them."], "band_gap_eV": {"HSE06": 0.79, "DD-r²SCAN": 0.7, "HISS": 1.06, "r²SCAN": 0.45}, "level_above_valence_band_eV": {"HSE06": 0.17, "DD-r²SCAN": 0.16, "HISS": 0.4}, "distance_between_the_minima_u½Å": {"HSE06": 2.73, "DD-r²SCAN": 2.34, "HISS": 3.45}, "longest_move_of_an_atom_Å": {"HSE06": 0.22, "DD-r²SCAN": 0.2, "HISS": 0.31}, "states": [{"charge": 0, "net_spin_μB": 1, "structure_in_HSE06": "One As lies on a 4-fold site of Ge, with 3 Ge at 2.47 to 2.48 Å. A 4-fold site of Ge is empty, 2.23 Å from the As.", "relaxation_energy_eV": {"HSE06": 0.08, "DD-r²SCAN": 0.05, "HISS": 0.2}, "phonon_energy_meV": {"HSE06": 11, "DD-r²SCAN": 11, "HISS": 12}, "Huang_Rhys_factor": {"HSE06": 7.3, "DD-r²SCAN": 5.1, "HISS": 16.0}}, {"charge": -1, "net_spin_μB": 0, "structure_in_HSE06": "One As lies on a 4-fold site of Ge, with 3 Ge at 2.47 to 2.48 Å. A 4-fold site of Ge is empty, 2.23 Å from the As.", "relaxation_energy_eV": {"HSE06": 0.13, "DD-r²SCAN": 0.09, "HISS": 0.23}, "phonon_energy_meV": {"HSE06": 13, "DD-r²SCAN": 12, "HISS": 14}, "Huang_Rhys_factor": {"HSE06": 9.9, "DD-r²SCAN": 7.1, "HISS": 16.0}}], "electron_capture": {"reaction": "As_Ge–v_Ge(0) + e⁻ → As_Ge–v_Ge(-1)", "centre": "neutral", "energy_released_eV": {"HSE06": 0.63, "DD-r²SCAN": 0.54, "HISS": 0.66}, "barrier_rests_on_an_extended_curve_in": "DD-r²SCAN", "barrier_on_the_curves_eV": {"HSE06": "not found, as the level stops moving", "DD-r²SCAN": "0.5 to over 2.5, by where the extension begins", "HISS": "not found, as the level stops moving"}, "Marcus's_barrier_eV": {"HSE06": 0.65, "DD-r²SCAN": 0.78, "HISS": 0.24}, "emitted_light_eV": {"HSE06": 0.5, "DD-r²SCAN": 0.45, "HISS": 0.43}, "its_width_at_0_K_eV": {"HSE06": 0.08, "DD-r²SCAN": 0.07, "HISS": 0.1}, "absorbed_light_that_frees_the_carrier_eV": {"HSE06": 0.71, "DD-r²SCAN": 0.59, "HISS": 0.86}, "no_cross_section": "The curves give none."}, "hole_capture": {"reaction": "As_Ge–v_Ge(-1) + h⁺ → As_Ge–v_Ge(0)", "centre": "attractive", "energy_released_eV": {"HSE06": 0.17, "DD-r²SCAN": 0.16, "HISS": 0.4}, "barrier_rests_on_an_extended_curve_in": "HSE06, DD-r²SCAN and HISS", "barrier_on_the_curves_eV": {"HSE06": 0.06, "DD-r²SCAN": 0.14, "HISS": 0.09}, "Marcus's_barrier_eV": {"HSE06": 0.01, "DD-r²SCAN": 0.03, "HISS": 0.04}, "emitted_light_eV": {"HSE06": 0.08, "DD-r²SCAN": 0.11, "HISS": 0.2}, "its_width_at_0_K_eV": {"HSE06": 0.05, "DD-r²SCAN": 0.04, "HISS": 0.1}, "absorbed_light_that_frees_the_carrier_eV": {"HSE06": 0.29, "DD-r²SCAN": 0.25, "HISS": 0.63}, "doubts_on_the_cross_section": "A value over 1.1e-13 cm² passes what s-wave scattering allows at 300 K, so it only shows that the capture is very fast.", "direct_multiphonon_cross_section_at_300_K_cm²": {"HSE06": 1.8e-13, "DD-r²SCAN": 2.2e-14, "HISS": 4.6e-14}, "its_range_among_the_hybrids_in_decades": 0.9, "in_HSE06": {"coupling_eV_per_u½Å": 0.033, "coupling_taken_at": "As_Ge–v_Ge(0)", "Sommerfeld_factor_at_300_K": 3.2, "coefficient_at_300_K_cm³_per_s": 3.5e-06, "cross_section_cm²": {"150 K": 1.1e-13, "450 K": 2e-13}, "its_activation_energy_near_300_K_eV": 0.01}}, "agreement_between_methods": {"the_level_lies": {"in the gap's lower half": "HSE06, DD-r²SCAN and HISS"}, "the_electron's_capture_is": {"inverted": "HSE06, DD-r²SCAN and HISS"}, "the_hole's_capture_is": {"inverted": "HSE06, DD-r²SCAN and HISS"}, "range_of_λ_among_the_hybrids_as_percent_of_its_mean": 110}, "atoms_in_HSE06": {"orbital_that_takes_the_carrier": "By Löwdin's projections at x = 0.5 and one k-point, which can make like atoms differ, it has 23% on Ge3 (mostly p) and 9% on Ge2 (mostly p), and 25% on the half of the atoms that is furthest from the defect.", "bonds_and_near_distances_that_change_most_Å_from_0_to_-1": ["Ge3–As1 3.678 → 3.496", "Ge1–Ge3 3.520 → 3.345", "Ge2–Ge3 3.522 → 3.350", "Ge11–Ge3 2.462 → 2.491", "Ge3–Ge9 2.476 → 2.500", "Ge3–Ge10 2.476 → 2.499", "Ge8–Ge1 2.568 → 2.586", "Ge2–Ge7 2.568 → 2.586", "Ge10–Ge12 2.470 → 2.455"], "shortest_distances_between_a_vacancy's_neighbours_Å": ["Ge–Ge 3.11 → 3.00 (4.00 in the perfect crystal)", "Ge–Ge 3.52 → 3.34 (4.00 in the perfect crystal)", "Ge–Ge 3.52 → 3.35 (4.00 in the perfect crystal)", "Ge–As 3.58 → 3.54 (4.00 in the perfect crystal)", "Ge–As 3.58 → 3.54 (4.00 in the perfect crystal)", "Ge–As 3.68 → 3.50 (4.00 in the perfect crystal)"], "columns": "atom | place at x = 0, in Å from the defect's middle | move to x = 1, in Å | moments at x = 0 and 1, in μB", "nearest_atoms": ["As1 | 0.64 -0.65 -0.64 | 0.00 0.02 0.00 | 0.01 0.00", "Ge1 | 0.42 1.98 1.78 | -0.02 0.01 -0.06 | 0.04 0.00", "Ge2 | -1.78 1.98 -0.42 | 0.06 0.01 0.01 | 0.04 0.00", "Ge3 | -1.96 -0.61 1.96 | 0.13 0.11 -0.13 | 0.32 0.00", "Ge4 | -0.56 -2.18 -2.17 | -0.01 0.00 0.02 | 0.00 0.00", "Ge5 | 2.17 -2.18 0.56 | -0.02 0.00 0.01 | 0.00 0.00", "Ge6 | 2.17 0.57 -2.17 | 0.00 0.01 0.00 | 0.01 0.00", "Ge7 | -3.31 0.67 -2.01 | 0.02 0.00 0.03 | 0.00 0.00", "Ge8 | 2.01 0.67 3.31 | -0.03 0.00 -0.02 | 0.00 0.00", "Ge9 | -3.42 -2.14 0.67 | 0.03 0.02 0.08 | 0.04 0.00", "Ge10 | -0.67 -2.14 3.42 | -0.08 0.02 -0.02 | 0.04 0.00", "Ge11 | -3.45 0.65 3.46 | 0.04 -0.08 -0.04 | 0.04 0.00", "Ge12 | -2.06 -3.58 4.87 | 0.00 -0.01 0.00 | 0.04 0.00"]}, "curves_in_HSE06": {"columns": "x | Q in u½Å | the cell's energy in eV above its own minimum, of As_Ge–v_Ge(0) | of As_Ge–v_Ge(-1). Brackets mark a point that the curve leaves out, as one charge's electrons are changing their state there or before it, and a dash one that wasn't obtained.", "points": ["-5.10 | -13.91 | 2.609 | –", "-3.77 | -10.29 | 1.248 | –", "-2.39 | -6.52 | 0.454 | (0.853)", "-1.19 | -3.24 | 0.152 | (0.435)", "0.00 | 0.00 | 0.000 | 0.128", "0.25 | 0.68 | 0.006 | 0.077", "0.50 | 1.36 | 0.024 | 0.036", "0.75 | 2.05 | 0.050 | 0.010", "1.00 | 2.73 | 0.080 | 0.000", "2.00 | 5.44 | (0.314) | 0.153", "2.96 | 8.08 | (0.770) | 0.591", "4.05 | 11.06 | – | 1.355", "5.41 | 14.74 | – | 2.522"]}, "host_crystal": {"primitive_cell_Å": ["0.0000 2.8289 -2.8289", "-2.8285 -2.8288 0.0000", "0.0000 2.8289 2.8289"], "supercell_matrix": [[3, 6, 3], [3, 0, 3], [3, 0, -3]], "nearest_image_Å": 17, "means_over_directions_in_HSE06": {"optical_permittivity": 15.36, "static_permittivity": 15.4}, "masses_of_one_band_and_valley_in_HSE06": {"electron": {"density_of_states": 0.21, "harmonic_mean": 0.12}, "hole": {"density_of_states": 0.39, "harmonic_mean": 0.077}}}, "notes_on_the_results": {"notes_with_values_in_HSE06_unless_they_name_another_method": ["In the search for starts As_Ge–v_Ge(-1) had another spin within 0.1 eV, so its spin is undecided.", "At the other charge's structure As_Ge–v_Ge(-1) has a lower electronic state than the one whose values are given: by 0.16 eV in HISS (net spin 0 μB).", "In HSE06 and HISS the level stops moving along the line before it reaches the conduction band. An excited state, which an extended curve may follow, or other motions could still take it there, so this doesn't show that electrons are captured slowly.", "In HSE06 part of the carrier's orbital lies far from the defect's middle, so its values may depend on the cell's size.", "In DD-r²SCAN the range of the electron's barrier includes an extension from a point at which two orbitals seem to mix, which tends to be too high.", "In DD-r²SCAN the carrier's orbital reaches across much of the cell, so its values may depend on the cell's size.", "In r²SCAN a carrier spread over the cell on relaxing, so there are no values."]}, "run_times": ["HSE06 relaxation and search for lower electronic states in our DFT code, 3 runs (215 atoms): 38 to 47 s each on one H100.", "HSE06 in our DFT code: both charges' relaxations, the points of both curves, and the searches for lower electronic states (215 atoms): 430 s on one H100.", "HSE06 relaxation of the perfect supercell, and band edges in the primitive cell, in our DFT code (216 atoms): 15 s on one H100.", "HSE06 electron–phonon couplings with the band edges in our DFT code (215 atoms): 185 s on one H100.", "DD-r²SCAN in our DFT code: both charges' relaxations, the points of both curves, and the searches for lower electronic states (215 atoms): 716 s on one H100.", "DD-r²SCAN relaxation of the perfect supercell, and band edges in the primitive cell, in our DFT code (216 atoms): 21 s on one H200.", "HISS in our DFT code: both charges' relaxations, the points of both curves, and the searches for lower electronic states (215 atoms): 436 s on one H100.", "HISS relaxation of the perfect supercell, and band edges in the primitive cell, in our DFT code (216 atoms): 36 s on one H200.", "r²SCAN in our DFT code: both charges' relaxations, the points of both curves, and the searches for lower electronic states (215 atoms): 5,964 s on 32 vCPUs (Intel Xeon).", "r²SCAN relaxation of the perfect supercell, and band edges in the primitive cell, in our DFT code (216 atoms): 46 s on 32 vCPUs (AMD EPYC)."]}